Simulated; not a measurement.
{"formula": "Rb5Li6B11O22", "space_group": "C2", "property": "the band gap in LAK, TASK, mTASK or HLE17, semilocal stand-ins for a hybrid", "method": {"name": "a meta-GGA made for gaps, starting from the crystal as relaxed in r²SCAN", "program": "VASP 6.6.1", "settings": {"functional": "mTASK"}, "run_in": "mTASK", "in_general": "Each meta-GGA is self-consistent on the ground state's structure and magnetic order, without spin–orbit coupling. Against measured gaps, our mean signed errors for s–p semiconductors and for insulators over 4.5 eV were: TASK +0.1 and −0.5 eV, mTASK +0.4 and +0.5, LAK −0.2 and −2.4, HLE17 −0.3 and −1.7, and r²SCAN −0.6 and −2.5. All were low for oxides with empty d shells, and TASK averaged −0.7 in oxides and fluorides. VASP gives the levels, and our own scripts find the band edges. Any check in GPAW calls Libxc through a wrapper of our own for LAK and HLE17, and makes some of its PAW files afresh."}, "values": {"band_gap_in_mTASK_in_eV": 8.36, "excess_of_the_least_direct_gap_over_the_band_gap_in_mTASK_in_eV": 0.09}, "structure": {"cell": {"a": 11.636, "b": 7.111, "c": 13.756, "beta": 106.98}, "sites": [["Rb", "2a", 0, 0, 0], ["Rb", "4c", 0.1795, 0.145, 0.7873], ["Rb", "4c", 0.2019, 0.3383, 0.4112], ["Li", "4c", 0.0805, 0.5249, 0.5946], ["Li", "4c", 0.2084, 0.3115, 0.046], ["Li", "4c", 0.2254, 0.6758, 0.7678], ["B", "2b", 0, 0.1488, 0.5], ["B", "4c", 0.0053, 0.8547, 0.4093], ["B", "4c", 0.0127, 0.7161, 0.7654], ["B", "4c", 0.0485, 0.4173, 0.164], ["B", "4c", 0.1457, 0.5602, 0.9257], ["B", "4c", 0.1572, 0.9091, 0.3162], ["O", "2b", 0, 0.3376, 0.5], ["O", "2b", 0, 0.7477, 0.5], ["O", "4c", 0.0462, 0.0453, 0.5892], ["O", "4c", 0.0517, 0.5333, 0.2454], ["O", "4c", 0.0629, 0.4119, 0.9144], ["O", "4c", 0.0633, 0.75, 0.6813], ["O", "4c", 0.07, 0.8637, 0.2253], ["O", "4c", 0.1181, 0.7105, 0.8587], ["O", "4c", 0.1305, 0.8771, 0.4067], ["O", "4c", 0.1408, 0.3125, 0.1587], ["O", "4c", 0.2362, 0.4805, 0.6831], ["O", "4c", 0.2504, 0.0558, 0.0012]], "relaxed_in": "r²SCAN", "starting_structure": "a measured one from the Crystallography Open Database"}, "notes_on_the_results": {"notes": ["Band gap in mTASK, by VASP, on the structure that r²SCAN gave: 8.36 eV, indirect, from a point near k = (0, 0.67, 0) to Γ. The least direct gap is 8.44 eV, at Γ. Here k is in the reciprocal axes of the conventional cell.", "Band gap in r²SCAN itself, by our DFT code in the ground state: 4.99 eV, indirect, from a point near k = (0, 0.67, 0) to Γ."]}, "run_times": {"this_calculation": ["VASP, mTASK ground state and band-edge search (44 atoms, 24 k-points): 23 min on 16 vCPUs (AMD EPYC)."]}}